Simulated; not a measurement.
{"formula": "La2O3", "space_group": "Ia-3", "property": "point defect", "of": {"defect": "Mg on La's site", "site": ["La", "8a", 0, 0, 0]}, "method": {"name": "DD-RSH-CAM supercell at one k-point, with the atoms relaxed from where r²SCAN left them after a search in PBEsol, and corrected for its size, with r²SCAN's changes of energy in a larger supercell of 160 atoms", "program": "VASP 6.6.1, with our DFT code for the band gap and the permittivities, and pydefect 0.10.1 for the correction", "known_error": "Four deep acceptors' levels were 0.4 to 1.2 eV deeper than measured; those tests had no larger supercell and no relaxation in the hybrid."}, "notes": ["The remaining notes are on the crystal's structure and ground state.", "The gap in r²SCAN is typically 20 to 30% too narrow, by our tests."], "caution": "Some of these results are doubtful; see the notes after them.", "values": {"stable_charges": null, "transition_levels": null}, "structure": {"cell": {"a": 11.379}, "sites": [["La", "8a", 0, 0, 0], ["La", "24d", 0.2789, 0, 0.25], ["O", "48e", 0.102, 0.1393, 0.6285]], "relaxed_in": "r²SCAN", "starting_structure": "a calculated one from the Materials Project"}, "ground_state": {"method": "r²SCAN", "program": "our DFT code", "energy_above_hull_meV_per_atom": 0, "magnetic_order": "none"}, "notes_on_the_results": {"notes": ["Charges from +3 to −1 were calculated, in a supercell of 80 atoms whose images lie 11.4 Å apart. There, at one mean-value k-point, away from Γ, VASP relaxed 44 defect structures with PBEsol, and then, with r²SCAN, the best at each charge that the defect held. A relaxation stops, often at its first step in the second functional, once it is predicted to gain under 4 meV more in the first or 8 meV in the second, and that gain is counted. One that runs out of steps may have up to 50 meV left. The size correction (after Kumagai and Oba) uses a static permittivity of 17.3. Each of two sites of La had its own search through the charges. The numbers here are for the site La1, on which the defect costs least in r²SCAN, to within 0.05 eV, at a charge of +1.", "VASP then relaxed the perfect cell and five of the defect's structures in DD-RSH-CAM, on the same lattice. The perfect cell's atoms moved by up to 0.01 Å, which gained 0.02 eV, and the defect's structures were given the same moves beforehand. The valence-band top is the perfect cell's highest level, moved by r²SCAN's step from its k-point to the true top. The gap of 6.22 eV is DD-RSH-CAM's by our DFT code on r²SCAN's structure, plus the 0.03 eV by which relaxing widened it at the cell's k-point. DD-RSH-CAM's share of exact exchange falls from 100% at short range to 25% at long range, which is the inverse of the crystal's electronic permittivity, and is half way between at 0.4 Å.", "With r²SCAN, VASP also relaxed the states that are stable or nearly so in a larger supercell, of 160 atoms whose images lie 16.1 Å apart, and corrected them likewise. That changed their energies by +0.06 eV at +2, −0.05 eV at +1, +0.01 eV at 0 and +0.03 eV at −1. DD-RSH-CAM wasn't run in that cell, and its energies at those charges are given the same changes. A still larger cell might move a level by up to as much again, either way.", "Its levels in DD-RSH-CAM aren't settled, since not every run finished soundly.", "Counting from the valence-band top, the study from r²SCAN's energies, in HSE06's gap of 4.9 eV, has (+2/+1) at 0.71 eV; (+1/−1) at 1.16 eV. That puts (+2/+1) 4.22 eV and (+1/−1) 3.77 eV below HSE06's conduction-band bottom.", "These further numbers aren't settled. By DD-RSH-CAM's own states, at +2, +1, 0 and −1, (+2/+1) lies 1.80 eV above the valence-band top, and (+1/−1) lies 2.41 eV above the valence-band top.", "Places off the site weren't searched at a charge of −1, and so small an ion may lie lower at one. An element's sites are numbered in the order in which the structure lists them.", "Another form of this crystal is 3 meV per atom lower, so this one may be unstable to a distortion that this supercell can't hold."]}, "run_times": {"this_property": ["Our DFT code, r²SCAN DFPT permittivity and Born charges with their ground state (40 atoms, 3×3×3 k-mesh, further k-points of its own for the field's response): 28 s on 16 vCPUs (AMD EPYC).", "Our DFT code, RPA@r²SCAN dielectric matrix at one q-point with its ground state (40 atoms, 1 k-point, 3,073 empty bands, 100 eV screening cutoff): 2.3 min on 16 vCPUs (AMD EPYC).", "Our DFT code, DD-RSH-CAM single point (40 atoms, 2×2×2 k-mesh): 1.8 min on 16 vCPUs (AMD EPYC).", "Our DFT code, DD-RSH-CAM's screened stand-in single point with band energies (40 atoms, 2×2×2 k-mesh, bands at 2 k-points): 3.0 min on 16 vCPUs (AMD EPYC).", "Our DFT code, r²SCAN single point (40 atoms, 3×3×3 k-mesh): 14 s on 4 vCPUs (AMD EPYC).", "Our DFT code, HSE06 single point with band energies (40 atoms, 2×2×2 k-mesh, bands at 2 k-points): 3.7 min on 16 vCPUs (AMD EPYC).", "Our DFT code, r²SCAN single point with band energies (40 atoms, 3×3×3 k-mesh, bands at 4 k-points): 11 s on 16 vCPUs (AMD EPYC).", "Our DFT code, r²SCAN DFPT Γ-point phonons, permittivity and Born charges with their ground state (40 atoms, 3×3×3 k-mesh, further k-points of its own for the field's response): 2.3 min on 16 vCPUs (AMD EPYC).", "pydefect, finite-size charge corrections, 51 runs: 2 to 3 s each on 4 vCPUs, summing to 1.9 min.", "Its runs, timed or not, include those on the perfect crystal, and the semilocal search for the defect's structures."]}}